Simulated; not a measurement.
{"formula": "GaAl2N3", "space_group": "Cm", "property": "point defect", "of": {"defect": "N vacancy", "site": ["N", "2a", 0.8451, 0, 0.8202]}, "method": {"name": "HSE06 supercell at one k-point, with the atoms held where r²SCAN left them after a search in PBEsol, and corrected for its size", "program": "VASP 6.6.1, with our DFT code for the band gap and the permittivities, and pydefect 0.10.1 for the correction", "known_error": "Seven anion vacancies' levels were 0.5 eV from measured ones on average."}, "notes": ["VASP then ran HSE06 on six of the defect's structures and on the perfect cell, with the atoms held. Those are the states that were stable in r²SCAN or might become so, and the hybrid hasn't tested any other charge. The valence-band top is the perfect cell's highest level, moved by r²SCAN's step from its k-point to the true top, and the gap of 4.7 eV is HSE06's by our DFT code.", "The remaining notes are on the crystal's structure and ground state.", "The gap in r²SCAN is typically 20 to 30% too narrow, by our tests."], "caution": "Some of these results are doubtful; see the notes after them.", "structure": {"cell": {"a": 11.475, "b": 3.131, "c": 7.414, "beta": 104.81}, "sites": [["Ga", "2a", 0, 0, 0], ["Ga", "2a", 0.3325, 0, 0.6641], ["Al", "2a", 0.0556, 0, 0.6086], ["Al", "2a", 0.3866, 0, 0.2773], ["Al", "2a", 0.6655, 0, 0.3325], ["Al", "2a", 0.7208, 0, 0.945], ["N", "2a", 0.1281, 0, 0.8691], ["N", "2a", 0.1785, 0, 0.4785], ["N", "2a", 0.4621, 0, 0.5367], ["N", "2a", 0.5144, 0, 0.1574], ["N", "2a", 0.7913, 0, 0.2067], ["N", "2a", 0.8451, 0, 0.8202]], "relaxed_in": "r²SCAN", "starting_structure": "a calculated one from the Materials Project"}, "values": {"host_band_gap_eV": 4.68, "stable_charges": [3, 1, 0, -1], "further_charges_may_be_stable": true, "transition_levels": [{"charges": "+3/+1", "above_valence_band_eV": 0.62, "below_conduction_band_eV": 4.07}, {"charges": "+1/0", "above_valence_band_eV": 3.63, "below_conduction_band_eV": 1.05}, {"charges": "0/-1", "above_valence_band_eV": 3.88, "below_conduction_band_eV": 0.8}]}, "ground_state": {"method": "r²SCAN", "program": "our DFT code", "energy_above_hull_meV_per_atom": 6, "magnetic_order": "none"}, "notes_on_the_results": {"notes": ["Charges from +3 to −3 were calculated, in a supercell of 96 atoms whose images lie 9.7 Å apart. There, at one mean-value k-point, away from Γ, VASP relaxed 21 defect structures with PBEsol, and then, with r²SCAN, the best at each charge that the defect held. A relaxation stops, often at its first step in the second functional, once it is predicted to gain under 4 meV more in the first or 8 meV in the second, and that gain is counted. One that runs out of steps may have up to 50 meV left. The size correction (after Kumagai and Oba) uses a static permittivity of 8.3 to 9.5 by axis. Of three sites it is on the one that is lowest at a charge of +3, by 0.65 and 0.78 eV in PBEsol. Its other charges were started only there, and on another site its levels may differ. Of the six sites that N has, only three were calculated.", "As the Fermi level rises through the gap, the defect's charge goes from +3 to +1, then 0, then −1. (+3/+1) lies 0.62 eV above the valence-band top and 4.07 eV below the conduction-band bottom. It takes more than one electron at once, but there the charge +2 lies 0.05 eV higher, so near that a negative U isn't shown. (+1/0) lies 3.63 eV above the valence-band top and 1.05 eV below the conduction-band bottom. (0/−1) lies 3.88 eV above the valence-band top and 0.80 eV below the conduction-band bottom.", "Counting from the valence-band top, the study from r²SCAN's energies, in the same gap, has (+3/+1) at 0.63 eV; (+1/0) at 3.56 eV; (0/−1) at 3.93 eV.", "At a charge of +3, its nearest Al (at first 1.89 Å away) moves about 0.65 Å outwards, and its 3 nearest Ga (at first 1.93 Å away) move about 0.35 Å outwards. At a charge of +1, its nearest Al (at first 1.89 Å away) moves about 0.2 Å outwards, and its 3 nearest Ga (at first 1.93 Å away) move about 0.05 Å inwards. At a charge of 0, with one unpaired electron and 52% of the atoms' spin on three Ga, its nearest Al (at first 1.89 Å away) moves about 0.05 Å outwards, and its 3 nearest Ga (at first 1.93 Å away) move about 0.1 Å inwards. At a charge of −1, its nearest Al (at first 1.89 Å away) moves about 0.05 Å inwards, and its 3 nearest Ga (at first 1.93 Å away) move about 0.15 Å inwards.", "HSE06 often makes so wide a gap too narrow, by a few tenths of an eV or, in the widest, by over 2 eV, so levels may lie further from one edge or both than is given, and one just inside the true gap may be missed."]}, "run_times": {"this_property": ["Our DFT code, r²SCAN single point (12 atoms, 81 k-points): 15 s on 4 vCPUs (AMD EPYC 7R13).", "Our DFT code, HSE06 single point (12 atoms, 48 k-points): 28 s on 16 vCPUs (AMD EPYC).", "Our DFT code, r²SCAN single point with band energies (12 atoms, 162 k-points, bands at 4 k-points): 13 s on 4 vCPUs (AMD EPYC).", "Our DFT code, r²SCAN DFPT Γ-point phonons, permittivity and Born charges with their ground state (12 atoms, 81 k-points, further k-points of its own for the field's response): 54 s on 4 vCPUs (Intel Xeon 6975P-C).", "pydefect, finite-size charge corrections, 29 runs: 2 to 4 s each on 4 vCPUs (AMD EPYC), summing to 86 s.", "Its runs, timed or not, include those on the perfect crystal, and the semilocal search for the defect's structures."]}}